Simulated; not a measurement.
{"formula": "AcPdRuO6", "space_group": "P-31c", "property": "relaxed structure and formation energy", "method": {"name": "r²SCAN", "program": "dft", "known_error": "On oxides and halides in our tests, it missed measured formation enthalpies by 0.07 eV per atom and volumes by 1% on average."}, "notes": ["A learned potential took the relaxation's first steps, and DFT finished it. No distortion of lower symmetry was looked for, except any that an order of spins or orbitals brings, so the crystal may be unstable against one.", "The values with spin–orbit coupling rest on a further run, with no atom moved and the spins started along c. All the others leave it out.", "The hull is built from a list of measured and predicted phases of these elements, in the same method. Most of those were relaxed by a learned potential and then loosely by DFT, which in a few left the potential's cell as it was.", "In our tests the cohesive energies of 22 transition metals missed by 0.4 eV per atom on average, and a compound carries its elements' errors in proportion.", "The formation energy is relative to fcc Pd (ferromagnetic in r²SCAN, unlike the real metal; the moments lower that metal by about 10 meV per Pd atom), fcc Ac, hcp Ru and O₂ molecules.", "Our list of phases has no other structure of this formula, so none was compared.", "Actinium has no stable isotope, so this crystal is radioactive.", "The magnetic orders were compared without spin–orbit coupling, which is strong on Ru, and can change which is lowest.", "r²SCAN can choose the wrong magnetic order, or give one to a crystal that really has none."], "caution": "Some of these results are doubtful; see the notes after them.", "structure": {"cell": {"a": 5.214, "c": 10.753}, "sites": [["Pd", "2c", "1/3", "2/3", 0.25], ["Ac", "2b", 0, 0, 0], ["Ru", "2d", "2/3", "1/3", 0.25], ["O", "12i", 0.0068, 0.3745, 0.6488]], "relaxed_in": "r²SCAN", "before_relaxation": {"source": "a calculated one from the Alexandria database", "space_group": "P-31c", "cell": {"a": 5.295, "c": 10.722}, "sites": [["Pd", "2c", "1/3", "2/3", 0.25], ["Ac", "2b", 0, 0, 0], ["Ru", "2d", "2/3", "1/3", 0.25], ["O", "12i", 0.0077, 0.374, 0.6474]]}}, "values": {"formation_energy_eV_per_atom": -1.691, "energy_above_hull_meV_per_atom": 0, "cohesive_energy_eV_per_atom": 5.13, "band_gap_eV": 1.19, "gap_is_direct": true, "least_direct_gap_eV": 1.19, "density_g_per_cm3": 6.96, "volume_Å3_per_atom": 14.06, "magnetic_order": "antiferromagnetic", "kind_of_order_is_decided_in_this_method": true, "net_moment_μB_per_formula_unit": 0.0, "formation_energy_with_spin_orbit_eV_per_atom": -1.693, "band_gap_with_spin_orbit_eV": 1.2, "dimensions_of_bonding": 3, "is_polar": false, "nearest_neighbours_Å": {"Ru–O": 1.95, "Pd–O": 2.0, "Ac–O": 2.51}, "neighbours": {"Pd": "6 O at 2.00 Å [PdO₆ octahedron, angles 80 to 95°]", "Ac": "6 O at 2.51 Å [AcO₆ octahedron, angles 84 to 96°]", "Ru": "6 O at 1.95 Å [RuO₆ octahedron, angles 82 to 95°]", "O": "1 Ru at 1.95 Å, 1 Pd at 2.00 Å (Ru–O–Pd 99°) and 1 Ac at 2.51 Å"}, "shortest_distances_of_other_pairs_Å": {"Pd–Ru": 3.01}, "lowest_mixture_of_other_formulas": [{"formula": "Ac4Pd6O19", "space_group": "I23", "share_of_atoms": 0.403, "formation_energy_eV_per_atom": -1.685, "structure_is_from": "Alexandria"}, {"formula": "Ac4Ru6O19", "space_group": "I23", "share_of_atoms": 0.403, "formation_energy_eV_per_atom": -2.134, "structure_is_by_analogy": true}, {"formula": "PdRuO4", "space_group": "P2/m", "share_of_atoms": 0.167, "formation_energy_eV_per_atom": -0.848, "structure_is_from": "OQMD"}, {"formula": "O2", "space_group": "C2/m", "share_of_atoms": 0.028, "formation_energy_eV_per_atom": -0.028, "structure_is_from": "the Materials Project"}], "energy_above_that_mixture_meV_per_atom": -11}, "notes_on_the_results": {"notes": ["Through its 6 O, Pd shares edges with 3 Ru, and corners with 6 Ac. Through its 6 O, Ac shares corners with 6 Pd and 6 Ru. Through its 6 O, Ru shares edges with 3 Pd, and corners with 6 Ac.", "The band gap is direct, at a point near k = (0.33, 0.33, 0.35). The conduction bands are as low at a point near k = (0.34, 0.32, 0.15), to within 0.01 eV. Here k is in the reciprocal axes of the conventional cell.", "Without a U, the gap in r²SCAN of a compound with moments on an open d shell can be several times too narrow."]}, "run_times": {"relaxation_and_ground_state": ["The learned potential PET-MAD, first guess at the structure, which DFT may not use (18 atoms): 8 s on 4 vCPUs (AMD EPYC).", "r²SCAN single point, 7 runs (18 atoms): from 14 s (75 k-points, light settings) to 59 s (100 k-points, spin-polarised, light settings) on 4 vCPUs (Intel Xeon), summing to 4.1 min.", "r²SCAN single point, 7 runs (spin-polarised): from 28 s (18 atoms, 192 k-points) to 49 s (18 atoms, 196 k-points) on 16 vCPUs (Intel Xeon), summing to 3.9 min.", "r²SCAN relaxation (18 atoms, 75 k-points, spin-polarised, 6 steps): 57 s on 16 vCPUs (Intel Xeon).", "r²SCAN single point with band energies, 3 runs (18 atoms, 196 k-points, spin-polarised): from 39 s (bands at 14 k-points) to 65 s (bands at 63 k-points) on 16 vCPUs (Intel Xeon), summing to 2.5 min.", "r²SCAN single point with band energies (18 atoms, 32 k-points, bands at 12 k-points, spin-polarised): 74 s on 4 vCPUs (Intel Xeon).", "r²SCAN+SOC single point with band energies (18 atoms, 32 k-points, bands at 12 k-points): 57 s on 16 vCPUs (AMD EPYC).", "Together these used 2.6 vCPU-hours."]}}